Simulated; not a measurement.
{"formula": "RhGa", "space_group": "Pm-3m", "property": "Seebeck coefficient against doping and temperature", "of": {"carriers": "electrons"}, "method": {"name": "Boltzmann equation at a constant relaxation time, on r²SCAN's bands with spin–orbit coupling", "program": "The DFT code and BoltzTraP2 26.3.1", "known_error": "In our tests on six undoped semimetals at 300 K, it had the wrong sign in four, and missed the measured coefficients by 9 to 177 μV/K. In later tests with the DFT code on ScAs and WSi₂, whose bands overlap by over 1 eV, it had the right signs, and missed their small coefficients by up to 7 μV/K. Our only test on a doped crystal whose bands overlap by over 0.1 eV in r²SCAN was Cu₃SbSe₄, which is really a semiconductor, and there it missed measured coefficients by up to 340 μV/K."}, "notes": ["Each mass is that of one parabolic band with as many electrons and the same conductivity or Seebeck coefficient. Those are of the electrons alone, and count the undoped crystal's own among them.", "While one sign of carrier conducts, the coefficient depends on how the relaxation time changes with energy, and not on its length. The second set of values has scattering in proportion to the density of states, which in doped crystals missed measurements by more, nearly always falling short, and sometimes had the wrong sign. Among undoped semimetals it had the measured sign in CoSi, NbP, NbAs, TaAs and ScAs, but on r²SCAN's bands not in Fe₂VAl.", "Doping only moves the Fermi level in the static crystal's bands, which is crude at 10²¹ per cm³. Phonon drag and polarons are left out, and whether the crystal can be so doped or so heated isn't calculated."], "caution": "Some of these results are doubtful; see the notes after them.", "values": {"net_doping_per_cm3": [1e+18, 1e+19, 1e+20, 1e+21], "seebeck_coefficient_microvolt_per_K": {"300 K": [-4, -4, -4, -5], "600 K": [-9, -9, -9, -10], "900 K": [-14, -14, -14, -15]}, "seebeck_coefficient_with_scattering_by_density_of_states_microvolt_per_K": {"300 K": [13, 13, 14, 18], "600 K": [26, 26, 27, 32], "900 K": [33, 33, 34, 38]}, "conductivity_over_relaxation_time_1e18_per_ohm_m_s": {"300 K": [560, 560, 570, 580], "600 K": [560, 560, 570, 580], "900 K": [560, 560, 560, 580]}, "undoped_seebeck_coefficient_microvolt_per_K": {"300 K": -4, "600 K": -9, "900 K": -14}, "undoped_seebeck_coefficient_with_scattering_by_density_of_states_microvolt_per_K": {"300 K": 13, "600 K": 26, "900 K": 33}, "undoped_conductivity_over_relaxation_time_1e18_per_ohm_m_s": {"300 K": 560, "600 K": 560, "900 K": 560}, "undoped_carriers_of_each_sign_per_cm3": {"300 K": 4.7e+21, "600 K": 4.7e+21, "900 K": 4.9e+21}, "fermi_level_above_the_conduction_band_bottom_eV": {"300 K": [0.57, 0.57, 0.57, 0.61], "600 K": [0.55, 0.56, 0.56, 0.6], "900 K": [0.54, 0.54, 0.54, 0.58]}, "conductivity_mass_in_electron_masses": {"300 K": [0.76, 0.76, 0.76, 0.78], "600 K": [0.77, 0.77, 0.77, 0.8], "900 K": [0.8, 0.8, 0.8, 0.83]}, "seebeck_mass_in_electron_masses": {"300 K": [1.7, 1.7, 1.7, 1.9], "600 K": [1.9, 1.9, 1.9, 2.1], "900 K": [2.1, 2.1, 2.1, 2.3]}, "highest_power_factor_over_relaxation_time_1e10_W_per_m_K2_s": {"300 K": 1.2, "600 K": 6.0, "900 K": 14}, "doping_at_that_power_factor_per_cm3": {"300 K": 1e+21, "600 K": 1e+21, "900 K": 1e+21}, "seebeck_coefficient_at_that_power_factor_microvolt_per_K": {"300 K": -5, "600 K": -10, "900 K": -15}, "overlap_of_these_bands_eV": 1.59}, "structure": {"cell": {"a": 3.003}, "sites": [["Rh", "1a", 0, 0, 0], ["Ga", "1b", 0.5, 0.5, 0.5]], "relaxed_in": "r²SCAN", "starting_structure": "a measured one from the Crystallography Open Database"}, "ground_state": {"method": "r²SCAN", "program": "dft", "energy_above_hull_meV_per_atom": 0, "magnetic_order": "none"}, "notes_on_the_results": {"notes": ["The undoped crystal's own electrons and holes change the coefficient by 10 μV/K or more up to 10²¹ per cm³ at 300 K, up to 10²¹ at 600 K and up to 10²¹ at 900 K, and the second set's often at heavier doping and lower temperature too. Those values hang on the overlap, and on giving electrons and holes the same relaxation time. HSE06 gives these bands no gap.", "The bands have an overlap of 1.59 eV, against an overlap of 1.47 eV without spin–orbit coupling. A narrow gap or an overlap can change much with the method, and these results with it.", "Within 0.3 eV of their bottom, the conduction bands have minima at M (3 valleys). Valleys with a barrier of under 15 meV between them count as one.", "BoltzTraP2 interpolated the bands from 804 k-points that symmetry leaves distinct, and misses further points in and around the overlap by about 2 meV.", "If the real crystal has a gap, even HSE06 may leave it too narrow or closed, since the structure was relaxed without one, which can move the bonds that set it.", "The undoped values hang on the overlap, and the coefficient above all on the assumption that electrons and holes have the same relaxation time. At 300, 600 and 900 K the two sets disagree even in its sign, so the bands alone don't settle it.", "The highest power factor is sought among the dopings of 10¹⁷ to 10²¹ per cm³ that give the coefficient the carriers' own sign, and leave the Fermi level within 0.5 eV of the overlap. At 300, 600 and 900 K it is still rising at one of those limits. At 300, 600 and 900 K its coefficient is under 100 μV/K in size, so the carriers' own conduction of heat would leave a poor thermoelectric."]}, "run_times": {"this_property": ["r²SCAN+SOC single point with band energies, 4 runs (2 atoms, 2,048 k-points): from 8 s (bands at 60 k-points) to 16 s (bands at 257 k-points) on 4 vCPUs (AMD EPYC), summing to 48 s.", "BoltzTraP2, band interpolation and Boltzmann transport (2 atoms, 5 bands, 804 irreducible k-points): 87 s on 4 vCPUs (AMD EPYC).", "BoltzTraP2, band interpolation and search for valleys (2 atoms, 5 bands, 804 irreducible k-points): 78 s on 4 vCPUs (AMD EPYC).", "Together these used 14 vCPU-minutes."]}}